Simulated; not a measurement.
{"title": "Diffusion of Y through Ni₃Si, by Ni vacancies", "series": ["Guests in Ni₃Si, on the Ni site", "Y in silicides, on a metal's site"], "method": "Plane-wave PAW DFT in our DFT code, in a neutral periodic cell of the ideal crystal, of fixed size, at 0 K, with no zero-point energy or spin–orbit coupling. The learned potential PET-MAD-S 1.6 proposed starting structures, and gives none of the values. r²SCAN relaxed them with quicker settings: a 2×2×2 k-mesh, a smearing of 0.2 eV, coarser grids, larger cores for a host's late metals, and plane waves that fade out around 390 eV. r²SCAN's energies are single points at those structures, on a 7×7×7 mesh (interpolated from a coarser one) with that cutoff at 510 eV and a search for lower electronic and magnetic states, and are extrapolated from a smearing of 0.1 eV to none. PBEsol, RPBE and optB86b-vdW gave single points on the coarse mesh, with spin only where r²SCAN has moments and with those structures stretched to each one's own lattice, and take r²SCAN's correction for the mesh.", "search": "The potential found 6 forms and tried 24 paths between them. r²SCAN then made 7 relaxations, screened the saddles that could matter by single points, and made 2 climbing-image elastic bands, from bent starts. No saddle's vibrations were calculated. The search allows one vacancy, within 4.5 Å of the guest, and at most one host atom on a wrong site, so it leaves out clusters of vacancies. This is diffusion through the perfect lattice, while in a real film grain boundaries are often much faster.", "definitions": "The migration barrier is the highest saddle of the lowest path found on which the guest can travel without end, over the defect's lowest form. The pair has to travel as a whole, so the vacancy must also get round the guest, or leave it and come back. A binding energy is positive where the two attract. The activation energies are the highest saddle over the lone guest on its site, with and without the cost of making the vacancy, and hold at low temperature while few guests are paired. But where a vacancy costs less than the binding energy, most guests on these sites are paired in equilibrium, so the one with equilibrium vacancies counts from the pair, and equals the migration barrier. Clusters aren't allowed for. A guest that prefers another sort of site has to pay that difference too. A removed host atom goes to a reservoir at either of two limits. Each is where the host meets that pure element (face-centred cubic Ni; diamond-cubic Si) or, if that comes first, where the other element's vacancies cost nothing. Each method has its own limits, which are named as in r²SCAN. These are outer bounds, which ignore antisites, the host's other compounds and any that the guest would form. A relaxation volume is by how much the defect would swell a free crystal, and directions are on the conventional cell's three axes.", "known_errors": "Against measurements, the main method's activation energies with equilibrium vacancies, taken at a pure element's chemical potential or midway between the two and not at these records' narrower limits, were 51% off on average (2.25 eV, and at worst 101% too high, for Mo in MoSi₂) for 10 cases in TiC, ZrC, NbC, NiAl, MoSi₂, TiSi₂, CoSi₂ and TiN, and 9 were too high. That misses our mark for the values. The other functionals erred alike. The cell's size and the search's limits explain a part. The rest, which wasn't tested, is probably that real samples are off stoichiometry, and diffuse by clusters of defects or along boundaries. So diffusion in a real film may be many decades faster. The barrier wasn't checked apart from the other terms. In tests, a final mesh 1.6 times as dense moved 9 barriers by 0.01 eV on average (0.4% of their size, and 0.03 eV at most), and 21 vacancies' formation energies by 0.03 eV on average (1.4% of their size, and 0.13 eV at most). Cells of twice the size moved 14 barriers by 0.09 eV on average (3.0% of their size, and 0.39 eV at most), and 12 vacancies' formation energies by 0.07 eV on average (2.3% of their size, and 0.29 eV at most). VASP in our DFT code's place moved 7 barriers by 0.01 eV on average (0.3% of their size, and 0.02 eV at most), and 4 vacancies' formation energies by 0.01 eV on average (0.3% of their size, and 0.02 eV at most). The search can miss a lower path or form. Of 53 routes that a test searched again, twice as hard and with other potentials, 4 ended with a saddle or a resting form over 0.1 eV lower, and 2 with one that much higher, by up to 23% of the barrier. Binding energies are less sure in proportion. The denser mesh moved 7 of them by 0.03 eV on average (9% of their size, and 0.06 eV at most), and the larger cells moved 10 by 0.04 eV (10%, and 0.14 eV at most).", "host": {"name": "Ni₃Si", "structure": "Cu₃Au type", "space_group": "Pm-3m (221)", "r²SCAN lattice constants, Å": [3.464, 3.464, 3.464], "r²SCAN bulk modulus, GPa": 240, "supercell": "108 sites, at least 10.39 Å from their images", "formation energy, eV per atom": {"r²SCAN": -0.43, "PBEsol": -0.53, "RPBE": -0.43, "optB86b-vdW": -0.45}, "r²SCAN mean Bader charges, e": {"Ni": -0.16, "Si": 0.47}, "r²SCAN chemical potentials, in eV from the pure elements'": {"Ni-rich": {"Ni": 0.0, "Si": -1.74}, "Si-rich": {"Ni": -0.58, "Si": 0.0}}}, "values": {"migration barrier, eV": {"r²SCAN": 2.16, "PBEsol": 2.04, "RPBE": 1.83, "optB86b-vdW": 1.89}, "vacancy's formation energy, eV": {"against pure Ni": {"r²SCAN": 1.57, "PBEsol": 1.7, "RPBE": 1.43, "optB86b-vdW": 1.56}, "Ni-rich": {"r²SCAN": 1.57, "PBEsol": 1.7, "RPBE": 1.43, "optB86b-vdW": 1.56}, "Si-rich": {"r²SCAN": 0.99, "PBEsol": 1.0, "RPBE": 0.86, "optB86b-vdW": 0.96}}, "activation energy with equilibrium vacancies, eV": {"Ni-rich": {"r²SCAN": 2.18, "PBEsol": 2.3, "RPBE": 1.94, "optB86b-vdW": 2.08}, "Si-rich": {"r²SCAN": 2.16, "PBEsol": 2.04, "RPBE": 1.83, "optB86b-vdW": 1.89}}, "binding energy of the lowest pair, eV": {"r²SCAN": 1.54, "PBEsol": 1.44, "RPBE": 1.32, "optB86b-vdW": 1.37}, "activation energy at a fixed concentration of vacancies, eV": {"r²SCAN": 0.62, "PBEsol": 0.59, "RPBE": 0.51, "optB86b-vdW": 0.53}, "r²SCAN binding energy of a pair 4.24 Å apart, partly with the quicker settings, eV": 0.07, "the path's highest hop that moves the guest": {"in which": "an atom of Ni moves 2.39 Å and the guest moves 1.31 Å", "its top over the lowest pair, eV": {"r²SCAN": 2.16, "PBEsol": 2.04, "RPBE": 1.83, "optB86b-vdW": 1.89}}, "directions": "That barrier is for travel in all three dimensions.", "agreement": "r²SCAN, PBEsol, RPBE and optB86b-vdW put the migration barrier from 1.83 to 2.16 eV, a spread of 15% of r²SCAN's value."}, "rates": {"about": "Each is log₁₀ of a rate in s⁻¹, as ν exp(−E/kT) with that functional's energy. ν is 4.6 THz, the frequency in a sine-shaped well of the limiting hop's r²SCAN height, length and mass. That leaves out the entropy and the number of equivalent hops, which can add two or more decades, and an error of 0.1 eV is 0.75 decades at 400 °C.", "one pair's passages over the highest saddle": {"100 °C": {"r²SCAN": -16.5, "PBEsol": -14.8, "RPBE": -12.1, "optB86b-vdW": -12.9}, "400 °C": {"r²SCAN": -3.5, "PBEsol": -2.6, "RPBE": -1.1, "optB86b-vdW": -1.5}, "800 °C": {"r²SCAN": 2.5, "PBEsol": 3.1, "RPBE": 4.1, "optB86b-vdW": 3.8}}}, "the lowest form, in r²SCAN": {"form": "The guest lies off the sites, 1.22 Å from the nearest. Empty sites: Ni (1.2 Å from the guest), Ni (1.2 Å from the guest).", "guest's nearest atoms' distances, Å": {"Ni": [2.45, 2.45, 2.73, 2.73, 2.83, 2.83, 3.17, 3.17, 3.17, 3.17], "Si": [2.62, 2.62]}, "guest's Bader charge, e": 1.56, "guest's Bader volume, Å³": 12.8, "guest's moment, μB": 0.0, "relaxation volume, Å³": 12.9, "atoms around the guest (x y z from it, Å)": "Ni -1.94 1.06 1.06; Ni 1.94 1.06 1.06; Si 2.06 -1.14 -1.14; Si -2.06 -1.14 -1.14; Ni 0.00 0.83 2.60; Ni 0.00 2.60 0.83; Ni 0.00 -2.66 -0.97; Ni 0.00 -0.96 -2.66; Ni -1.70 -2.56 0.76; Ni 1.70 -2.56 0.76; Ni -1.70 0.76 -2.56; Ni 1.70 0.76 -2.56; Si 1.75 -0.86 2.56; Si -1.75 -0.86 2.56; Si 1.75 2.56 -0.86; Si -1.75 2.56 -0.86"}, "the highest saddle, in r²SCAN": {"on a hop in which": "an atom of Ni moves 2.39 Å and the guest moves 1.31 Å", "guest's nearest atoms' distances, Å": {"Ni": [2.52, 2.52, 2.54, 2.55, 2.57, 2.63, 2.63, 2.66], "Si": [2.73, 2.73, 2.76, 2.76]}, "guest's Bader charge, e": 1.42, "guest's Bader volume, Å³": 11.8, "guest's moment, μB": 0.0, "relaxation volume, Å³": 15.7, "atoms around the guest (x y z from it, Å)": "Ni 0.04 1.82 1.75; Ni 0.04 -1.82 1.75; Ni -1.79 0.00 1.80; Ni 2.41 0.00 0.84; Ni 1.86 0.00 -1.77; Ni 0.01 1.77 -1.94; Ni 0.01 -1.77 -1.94; Ni -1.78 0.00 -1.98; Si -1.93 1.93 -0.15; Si -1.93 -1.93 -0.15; Si 1.91 1.98 -0.18; Si 1.91 -1.98 -0.18; Ni -3.33 0.00 -0.11; Ni 0.11 0.00 3.34; Ni 0.00 3.37 -0.13; Ni 0.00 -3.37 -0.13"}, "path": {"about": "Energies here are r²SCAN's with the quicker settings, over form A, which is the lowest with the final ones. These hops can be repeated without end, and each round advances the guest by 2.0 Å along [1 -1 1] on average.", "forms": {"A": {"energy, eV": 0.0, "form": "The guest lies off the sites, 1.22 Å from the nearest. Empty sites: Ni (1.2 Å from the guest), Ni (1.2 Å from the guest)."}, "B": {"energy, eV": 1.64, "form": "The guest is on a site of Ni, 0.11 Å from its centre. Empty site: Ni (3.6 Å from the guest)."}, "C": {"energy, eV": 1.57, "form": "The guest is on a site of Ni, 0.06 Å from its centre. Empty site: Ni (3.4 Å from the guest)."}}, "hops": [{"from": "A", "to": "B", "in which": "an atom of Ni moves 2.39 Å and the guest moves 1.31 Å", "top, eV": 2.16}, {"from": "B", "to": "A", "in which": "an atom of Ni moves 2.39 Å and the guest moves 1.31 Å", "top, eV": 2.16}, {"from": "A", "to": "C", "in which": "an atom of Ni moves 2.33 Å and the guest moves 1.18 Å", "top, eV": 2.03}, {"from": "C", "to": "A", "in which": "an atom of Ni moves 2.33 Å and the guest moves 1.18 Å", "top, eV": 2.03}]}, "run_times": ["r²SCAN relaxation of the perfect supercell, in our DFT code (108 atoms): 38 s on 16 vCPUs (AMD EPYC).", "r²SCAN single points at the full cutoff, on the fine mesh with a search for lower electronic states, and on the coarse mesh, in our DFT code, 6 runs (107 to 108 atoms): 41 to 80 s each on one H100.", "single points in PBEsol, RPBE, optB86b-vdW, in our DFT code, 4 runs (107 to 108 atoms): 10 to 28 s each on one H100.", "relaxations of a reference crystal or molecule in each functional, in our DFT code, 8 runs (1 to 8 atoms): 6 to 20 s each on 8 vCPUs (AMD EPYC).", "a search for forms and paths with the learned potential PET-MAD-S 1.6, which only proposes structures (107 atoms): 414 s on 8 vCPUs (Intel Xeon).", "a stretch of the search for the lowest path, which is many r²SCAN relaxations and elastic bands, in our DFT code (107 atoms): 58 s on one H100.", "a search for single sites' forms with the learned potential PET-MAD-S 1.6, which only proposes structures, 2 runs (107 to 108 atoms): 79 to 270 s each on 4 vCPUs (AMD EPYC, Intel Xeon).", "r²SCAN relaxations of one site, in our DFT code, 2 runs (107 to 108 atoms): 61 to 102 s each on 8 vCPUs (AMD EPYC, AMD EPYC 9755)."]}